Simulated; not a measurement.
{"formula": "AgIn(SO4)2", "space_group": "C2/m", "property": "point defect", "of": {"defect": "Ag on In's site"}, "method": {"name": "HSE06 supercell at one k-point, with the atoms held where r²SCAN left them after a search in PBEsol, and corrected for its size", "program": "VASP 6.6.1, with our DFT code for the band gap and the permittivities, and pydefect 0.10.1 for the correction", "known_error": "This sort of defect wasn't checked systematically, but donors' levels deeper than 0.1 eV were 0.3 eV from measured ones on average, and anion vacancies' 0.5 eV; it binds localised holes less deeply than our study in r²SCAN, by up to 2 eV in the widest gaps."}, "notes": ["Charges from 0 to −4 were calculated, in a supercell of 96 atoms whose images lie 11.1 Å apart. There, at one mean-value k-point, away from Γ, VASP relaxed 16 defect structures with PBEsol, and then, with r²SCAN, the best at each charge that the defect held. A relaxation stops, often at its first step in the second functional, once it is predicted to gain under 4 meV more in the first or 8 meV in the second, and that gain is counted. One that runs out of steps may have up to 50 meV left. The size correction (after Kumagai and Oba) uses a static permittivity of 5.7 to 12.8 by axis.", "Where Ag has a partly filled d or f shell, its levels are less sure, since its structures and spins come from semilocal functionals, and a hybrid too can misplace such a shell.", "Each charge's spin was chosen at a k-point that splits degenerate levels, and in PBEsol unless another came close there, so a higher one may be the true one. Only the nearest neighbours are listed, so longer bonds may be left out.", "The remaining notes are on the crystal's structure and ground state.", "r²SCAN puts Cu's and Ag's filled d levels too high, so such a compound's gap is typically 0.8 to 1.5 eV too narrow, and can close."], "caution": "Some of these results are doubtful; see the notes after them.", "structure": {"cell": {"a": 8.226, "b": 5.336, "c": 7.407, "beta": 89.82}, "sites": [["Ag", "2a", 0, 0, 0], ["In", "2c", 0, 0, 0.5], ["S", "4i", 0.359, 0, 0.2761], ["O", "4i", 0.2519, 0, 0.4375], ["O", "4i", 0.2747, 0, 0.1057], ["O", "8j", 0.0336, 0.2733, 0.711]], "relaxed_in": "r²SCAN", "starting_structure": "a calculated one, made by putting other elements into a structure from the Materials Project or the Crystallography Open Database and relaxing it with the learned potential PET-OMat"}, "values": {"host_band_gap_eV": 4.31, "stable_charges": [0, -1, -2], "further_charges_may_be_stable": true, "transition_levels": [{"charges": "0/-1", "above_valence_band_eV": null, "below_conduction_band_eV": null}, {"charges": "-1/-2", "above_valence_band_eV": 1.83, "below_conduction_band_eV": 2.48}]}, "ground_state": {"method": "r²SCAN", "program": "our DFT code", "energy_above_hull_meV_per_atom": 4, "magnetic_order": "none"}, "notes_on_the_results": {"notes": ["VASP then ran HSE06 on two of the defect's structures and on the perfect cell, with the atoms held. Those are the states that were stable in r²SCAN or might become so, with any other spin that lay lowest in PBEsol but that neither of the two could hold, and the hybrid hasn't tested any other charge. The valence-band top is the perfect cell's highest level, moved by r²SCAN's step from its k-point to the true top, and the gap of 4.3 eV is HSE06's by our DFT code.", "As the Fermi level rises through the gap, the defect's charge goes from 0 to −1, then −2. (0/−1) isn't settled: at a charge of 0, a further hole may well be held like the one before it, but this method can't show by how much. (−1/−2) lies 1.83 eV above the valence-band top and 2.48 eV below the conduction-band bottom. It isn't known whether the defect can turn positive.", "Counting from the valence-band top, the study from r²SCAN's energies, in the same gap, has (0/−1) not settled; (−1/−2) at 2.81 eV. That study's energy at a charge of −1 isn't plain r²SCAN's, whose self-interaction tends to spread a carrier. The trapped hole's energy is taken from its orbital, as calculated in the same structure without that carrier.", "At a charge of −2, it has 6 O at 2.31 to 2.46 Å, where In had 6 O at 2.12 to 2.16 Å. At a charge of −1, with one unpaired electron and 60% of the atoms' spin on one Ag, it has 6 O at 2.17 to 2.46 Å, where In had 6 O at 2.12 to 2.16 Å.", "With self-interaction taken out, the study in r²SCAN traps a hole 2.81 eV from the valence-band top, at a charge of −1. Methods can differ by half an eV or more on such a carrier, even on one structure.", "HSE06 often makes so wide a gap too narrow, by a few tenths of an eV or, in the widest, by over 2 eV, so levels may lie further from one edge or both than is given, and one just inside the true gap may be missed."]}, "run_times": {"this_property": ["Our DFT code, r²SCAN single point (12 atoms, 63 k-points): 12 s on 4 vCPUs (Intel Xeon).", "Our DFT code, HSE06 single point with band energies (12 atoms, 63 k-points, bands at 2 k-points): 64 s on 16 vCPUs (Intel Xeon).", "Our DFT code, r²SCAN single point with band energies (12 atoms, 147 k-points, bands at 4 k-points): 20 s on 4 vCPUs (Intel Xeon).", "Our DFT code, r²SCAN DFPT Γ-point phonons, permittivity and Born charges with their ground state (12 atoms, 63 k-points, further k-points of its own for the field's response): 27 s on 16 vCPUs (AMD EPYC).", "pydefect, finite-size charge corrections, 26 runs: 2 to 5 s each on 4 vCPUs (AMD EPYC), summing to 74 s.", "Its runs, timed or not, include those on the perfect crystal, and the semilocal search for the defect's structures."]}}